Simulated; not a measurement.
{"formula": "YRh2Ge2", "space_group": "I4/mmm", "property": "surface energy and work function", "of": {"face": "(1 0 1)", "termination": "half a plane of Y, with Rh at 0.95 Å beneath it as cut"}, "method": {"name": "r²SCAN on a slab", "program": "dft", "known_error": "In our r²SCAN tests, work functions were 0.2 eV too low on average and up to 0.7 (37 faces of 16 crystals), and five elements' mean surface energies within 21% of measurement; compounds' are untested."}, "notes": ["The surface stress is rough: in our test on one face of a metal, it went from 0.8 to 1.9 N/m with the mesh and the thickness.", "The cut leaves half of one plane on each side, and a face that ends in a whole plane can have very different values.", "The cut breaks 17.6 Y–Ge (3.17 Å), 17.6 Y–Rh (3.29 Å), 8.8 Rh–Ge (2.44 Å) and 8.8 Rh–Rh (2.91 Å) bonds per nm², for the two new faces together.", "The slab is bare and stoichiometric. A learned potential (PET-OMat) chose its cut and starting positions, from which r²SCAN relaxed it. A reconstruction may have been missed, and no other thickness was tried."], "structure": {"cell": {"a": 4.109, "c": 10.304}, "sites": [["Y", "2a", 0, 0, 0], ["Rh", "4d", 0, 0.5, 0.25], ["Ge", "4e", 0, 0, 0.3779]], "relaxed_in": "r²SCAN", "starting_structure": "a measured one from the Crystallography Open Database", "slab": {"atoms": 40, "thickness_A": 15.3, "surface_cell": {"a": 4.11, "b": 11.09, "gamma": 90.0}}}, "values": {"surface_energy_J_per_m2": 1.69, "work_function_eV": 3.61, "tensile_surface_stress_averaged_over_directions_N_per_m": 0.1, "outer_atoms_move_out_from_slab_middle_A": {"Y": -0.34}}, "ground_state": {"method": "r²SCAN", "program": "dft", "energy_above_hull_meV_per_atom": 0, "magnetic_order": "none"}, "notes_on_the_results": {"notes": ["Another cut of this face gives 1.69 J/m², as the mean of its two sides."]}, "run_times": {"this_property": ["The learned potential PET-OMat, first guess at the structure, which DFT may not use (5 atoms): 10 s on 4 vCPUs (AMD EPYC).", "The learned potential PET-OMat, screening and relaxations of candidate slabs, 3 runs (at most 112 atoms): from 29 s (1 face) to 2.4 min (13 faces) on 16 vCPUs (AMD EPYC), summing to 3.7 min.", "r²SCAN relaxation in a fixed cell, 5 runs (cell with vacuum): from 16 s (15 atoms, 81 k-points, 5 steps) to 68 s (40 atoms, 36 k-points, 6 steps) on 16 vCPUs (AMD EPYC), summing to 3.8 min.", "r²SCAN single point, 4 runs: from 32 s (5 atoms, 2,548 k-points) to 68 s (5 atoms, 2,450 k-points) on 4 vCPUs (AMD EPYC), summing to 3.2 min.", "r²SCAN single point, 6 runs: from 24 s (10 atoms, 1,190 k-points) to 70 s (30 atoms, 98 k-points, cell with vacuum) on 16 vCPUs (AMD EPYC), summing to 5.1 min.", "Together these used 3.6 vCPU-hours.", "These runs were for 5 cuts of its faces together."]}}